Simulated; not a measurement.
{"formula": "W", "space_group": "Pm-3n", "property": "dilute substitutional solute", "of": {"solute": "Sr"}, "method": {"name": "r²SCAN supercell, relaxed in a fixed cell and corrected for its strain", "program": "dft", "known_error": "In pure non-magnetic metals, plain r²SCAN missed 22 measured heats of solution by 0.13 eV on average and up to 0.5, 32 changes of volume by 0.6 Å³ and up to 3.8, with transition metals' the worst, and 18 bindings with a vacancy by 0.07 eV and up to 0.2, and all three heats at saturation were 0.3 to 0.7 eV too high."}, "notes": ["One atom of Sr took the place of one of W in a supercell of 64 atoms that repeats every 10.1 Å, and the atoms were relaxed in the fixed cell. Each of two unlike sites was calculated.", "No site between the atoms was calculated. Each relaxation kept its starting symmetry, so a lower form with less would have been missed. Zero-point motion and the entropy of vibrations are left out.", "An element's sites are numbered in the order in which the structure lists them.", "The values leave out spin–orbit coupling.", "The remaining notes are on the crystal's structure and ground state.", "A real form can lie above another if it is made at high pressure or temperature. DFT can also misrank two forms, as r²SCAN puts rutile above anatase, and hcp Co above bcc."], "structure": {"cell": {"a": 5.054}, "sites": [["W", "2a", 0, 0, 0], ["W", "6c", 0.25, 0, 0.5]], "relaxed_in": "r²SCAN", "starting_structure": "a calculated one from the Open Quantum Materials Database"}, "values": {"replaces": "W", "site": ["W", "6c", 0.25, 0, 0.5], "heat_of_solution_from_its_element_eV": 6.5, "the_same_with_the_replaced_atom_put_in_its_reference_form_eV": 6.39, "heat_of_solution_at_saturation_eV": null, "change_of_volume_Å3_per_solute_atom": 8.5, "strongest_binding_with_a_neighbouring_vacancy_eV": 3.31}, "ground_state": {"method": "r²SCAN", "program": "dft", "energy_above_hull_meV_per_atom": 111, "magnetic_order": "none"}, "notes_on_the_results": {"notes": ["Its heat of solution on W2 is 6.39 eV, counted from fcc Sr (space group Fm-3m, ferromagnetic in r²SCAN, unlike the real metal; the moments lower it by about 8 meV per atom). It would be 7.35 eV on W1. None of the compounds of Sr that were calculated would form first, so the heat at saturation is the same. The higher that is, the less dissolves. The heats in these notes put the replaced atom in its element's reference form, which by this method lies 110 meV per atom below the host. That lowers them by as much, or by more where a compound sets one. The heat at saturation isn't settled for this form of the host, and is only for information.", "Relaxing moves the nearest atoms: 6 W by 0.07 Å outwards on average. By the cell's stress and the host's bulk modulus, each atom of Sr would swell the crystal by 8.5 Å³, or 53% of a mean atom's volume. For the fixed cell's strain, 0.04 eV has been taken off its energy there. No moment was put on the solute.", "Its binding energy with a vacancy of W2 at 2.53 Å is 3.31 eV, so they attract. There the Sr, which is on W2, moves 1.26 Å towards the empty site, which is 50% of the way. That is counted from the solute and the vacancy in cells of their own, with every cell corrected for its strain. A lone vacancy takes 3.74 eV on W2 and 4.17 eV on W1.", "With a vacancy of W1 at 2.83 Å, the Sr moves over half way into the empty site, and the cell lies 1.95 eV under the two apart. That can part into other defects than those two, so it isn't counted as a binding, though it may be bound.", "The remaining notes are on the crystal's structure and ground state.", "The crystal lies 111 meV per atom above another structure of this formula, a measured one (COD 9006486) in space group Im-3m."]}, "run_times": {"this_property": ["Choice of a supercell: 2 s on 16 vCPUs (AMD EPYC).", "r²SCAN single point, 3 runs (8 atoms, 1,024 k-points): 7 to 11 s each on 4 vCPUs (AMD EPYC), summing to 27 s.", "r²SCAN single point, 12 runs: from 30 s (64 atoms, 3×3×3 k-mesh, spin-polarised) to 4.5 min (63 atoms, 128 k-points) on 16 vCPUs (AMD EPYC), summing to 23 min.", "r²SCAN relaxation in a fixed cell, 12 runs (3×3×3 k-mesh): from 21 s (64 atoms, 4 steps) to 3.6 min (63 atoms, 11 steps) on 16 vCPUs, summing to 16 min.", "Together these used 10 vCPU-hours.", "Its runs, timed or not, include those on the perfect crystal, but not any shared ones behind its elements' energies and its competing phases."]}}